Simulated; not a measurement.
{"material": "amorphous La₀.₉Ti₀.₁O₁.₅₅ on GaN", "family": "amorphous insulators on GaN and silicon carbide", "design": {"channel": "GaN", "host": "La", "guest": "Ti", "share": 0.1, "nitrogen": 0}, "what": "one cell of amorphous La₀.₉Ti₀.₁O₁.₅₅", "formula": "La32Ti4O56", "method": "Quenched from the melt with the learned potential PET-MAD, which also gave the vibrations, and relaxed with its cell in r²SCAN (our DFT code). The gap with vibrations is from one snapshot, so its difference from the gap at rest is noisy. A gap is at Γ. It passes over one filled level for every 20 anions, and up to as many empty ones that are spread over fewer than ten atoms. The optical permittivity is from r²SCAN in VASP.", "check_against_measurements": {"summary": "Barriers for holes were compared with 18 photoemission values from three groups, mostly of simple oxides on GaN. A change of insulator within one group's values was 0.63 eV off, against 1.03 eV for predicting no change, but among the metal oxides alone it was hardly better than predicting no change. Barriers for electrons failed the same check (1.6 eV off, no better than no change), and oxynitrides, the interface's own dipole and the other properties are unchecked.", "properties": {"barrier for holes": {"bar": "missed, with an error in a change of 0.63 eV, where 0.5 was allowed and predicting no change gives 1.03", "least_change_taken_as_resolved": "0.65 eV"}}, "failed": {"barrier for electrons": "an error in a change of 1.63 eV, against a bar of 0.50 and 1.60 for predicting no change"}}, "known_limit": "Against 12 measured cases on GaN and SiC, ten of this method's conduction edges were within about 0.8 eV, as often high as low. MgO's was about 3 eV too low, and that of an oxide of Al and Ti 1.5 eV too high. So a change in the barrier for electrons between insulators was no better than predicting none.", "caveats": ["By our own rule, a cell is partly crystallised if its cations' strongest Bragg peak is over half a perfect crystal's. Glassy ones have 0.15 to 0.4 of it, and some lie between.", "The hybrid's gaps of these glasses can miss those of real films by about 2 eV either way. Silica's is 9.9 eV against a measured 8.9 (Afanas'ev and Stesmans, 2000), and MgO's barriers on GaN are 2.3 eV for holes and 0.1 for electrons, against a measured 1.2 and 2.8 (Supardan and colleagues, 2019)."], "quench_ps": 13.8, "partly_crystallised": false, "density_g_cm3": 5.676, "optical_permittivity_zz": 4.127, "gap_ev": {"r2scan": 3.695, "hse06": 4.67, "dielectric_dependent_pbe0": 5.35, "dielectric_dependent_pbe0_with_vibrations": 4.93}, "cations": {"La": {"anions_around": 6.312, "median_bond_angstrom": 2.457}, "Ti": {"anions_around": 4.25, "median_bond_angstrom": 1.826}}, "largest_force_left_ev_angstrom": 0.044, "structure_from_learned_potential": {"lattice_angstrom": [[11.71, 0.0, 0.0], [0.0, 11.71, 0.0], [0.0, 0.0, 11.71]], "sites_fractional": [["O", 0.7021, 0.6859, 0.0292], ["La", 0.733, 0.887, 0.0266], ["O", 0.7202, 0.8641, 0.229], ["O", 0.1548, 0.8482, 0.2853], ["O", 0.1124, 0.2727, 0.5176], ["O", 0.302, 0.528, 0.5567], ["O", 0.3298, 0.6721, 0.7535], ["La", 0.783, 0.6577, 0.213], ["La", 0.8772, 0.6454, 0.8967], ["La", 0.4866, 0.1502, 0.433], ["O", 0.7667, 0.8101, 0.827], ["O", 0.9376, 0.9661, 0.0171], ["Ti", 0.2758, 0.0491, 0.9161], ["La", 0.0435, 0.5161, 0.1973], ["O", 0.3369, 0.0241, 0.512], ["O", 0.7082, 0.5234, 0.8506], ["O", 0.8756, 0.4792, 0.2968], ["La", 0.0773, 0.8253, 0.1088], ["O", 0.0206, 0.1786, 0.7304], ["La", 0.2757, 0.6829, 0.3448], ["Ti", 0.9761, 0.0984, 0.0901], ["O", 0.6918, 0.0729, 0.9587], ["O", 0.2117, 0.1939, 0.9187], ["O", 0.2043, 0.6731, 0.1265], ["O", 0.1384, 0.5496, 0.3661], ["La", 0.4026, 0.8279, 0.0819], ["O", 0.8547, 0.9539, 0.4944], ["O", 0.1909, 0.7768, 0.5338], ["La", 0.2611, 0.0103, 0.3219], ["O", 0.5431, 0.8483, 0.7078], ["La", 0.9232, 0.3127, 0.6043], ["La", 0.592, 0.2068, 0.0764], ["La", 0.0168, 0.8502, 0.4494], ["O", 0.4311, 0.7259, 0.4737], ["O", 0.8803, 0.1278, 0.2047], ["O", 0.2633, 0.4401, 0.7923], ["La", 0.4029, 0.3017, 0.8634], ["O", 0.4632, 0.2007, 0.7069], ["La", 0.533, 0.5418, 0.4772], ["O", 0.5018, 0.4849, 0.6981], ["O", 0.1029, 0.0418, 0.4562], ["La", 0.857, 0.591, 0.491], ["O", 0.9394, 0.7358, 0.6043], ["O", 0.6048, 0.9854, 0.4592], ["La", 0.4997, 0.5218, 0.1533], ["O", 0.5433, 0.8679, 0.9547], ["La", 0.853, 0.1019, 0.8297], ["O", 0.4178, 0.102, 0.9588], ["O", 0.1128, 0.0975, 0.1705], ["O", 0.6843, 0.7003, 0.5009], ["O", 0.8507, 0.2207, 0.4334], ["La", 0.2391, 0.5916, 0.9493], ["La", 0.7266, 0.3524, 0.3382], ["O", 0.6357, 0.5356, 0.304], ["O", 0.5469, 0.3298, 0.4802], ["O", 0.2334, 0.931, 0.0102], ["O", 0.7074, 0.08, 0.7051], ["La", 0.5459, 0.0258, 0.8064], ["Ti", 0.7484, 0.3957, 0.9235], ["O", 0.4351, 0.6324, 0.9871], ["O", 0.32, 0.2077, 0.3158], ["La", 0.0495, 0.3427, 0.8776], ["O", 0.0768, 0.6534, 0.8546], ["La", 0.5754, 0.6915, 0.854], ["O", 0.4296, 0.9438, 0.2488], ["La", 0.559, 0.8216, 0.3535], ["Ti", 0.354, 0.5291, 0.6982], ["O", 0.3887, 0.4999, 0.3209], ["La", 0.1081, 0.641, 0.6583], ["O", 0.7522, 0.4234, 0.5387], ["La", 0.7621, 0.0367, 0.3476], ["La", 0.7373, 0.8615, 0.6218], ["O", 0.4561, 0.7061, 0.222], ["O", 0.4251, 0.3379, 0.068], ["La", 0.2483, 0.3901, 0.4141], ["O", 0.1206, 0.3393, 0.2577], ["O", 0.8984, 0.4501, 0.9564], ["O", 0.9586, 0.2051, 0.9823], ["O", 0.2911, 0.9977, 0.7718], ["O", 0.6025, 0.3028, 0.8818], ["La", 0.1817, 0.116, 0.6196], ["O", 0.156, 0.4231, 0.0295], ["O", 0.9231, 0.7149, 0.3389], ["O", 0.9888, 0.4889, 0.6341], ["La", 0.0248, 0.1917, 0.3487], ["La", 0.3614, 0.8453, 0.6182], ["La", 0.6315, 0.3109, 0.6745], ["O", 0.694, 0.3773, 0.0774], ["O", 0.6233, 0.1818, 0.2781], ["O", 0.8171, 0.3017, 0.7954], ["O", 0.9432, 0.6806, 0.0855], ["La", 0.2462, 0.265, 0.1265]]}, "structure_after_r2scan": {"lattice_angstrom": [[12.066, 0.004, 0.099], [0.004, 11.695, 0.08], [0.099, 0.08, 11.471]], "sites_fractional": [["O", 0.6535, 0.6594, 0.052], ["La", 0.7425, 0.8639, 0.0308], ["O", 0.7068, 0.9001, 0.2205], ["O", 0.1537, 0.8555, 0.2828], ["O", 0.1143, 0.278, 0.5263], ["O", 0.32, 0.5197, 0.5633], ["O", 0.3222, 0.6766, 0.7473], ["La", 0.7981, 0.5693, 0.1321], ["La", 0.8965, 0.6339, 0.8319], ["La", 0.4883, 0.1527, 0.4604], ["O", 0.7555, 0.7738, 0.8114], ["O", 0.9403, 0.974, 0.0224], ["Ti", 0.2658, 0.0466, 0.919], ["La", 0.0603, 0.5209, 0.2276], ["O", 0.3292, 0.0338, 0.5152], ["O", 0.7063, 0.5116, 0.8372], ["O", 0.8853, 0.46, 0.2965], ["La", 0.0526, 0.8121, 0.1133], ["O", 0.0112, 0.1771, 0.7357], ["La", 0.278, 0.6923, 0.3418], ["Ti", 0.9814, 0.1033, 0.0979], ["O", 0.694, 0.0694, 0.9699], ["O", 0.2131, 0.1967, 0.9233], ["O", 0.182, 0.6662, 0.1324], ["O", 0.145, 0.554, 0.4048], ["La", 0.4013, 0.8421, 0.0727], ["O", 0.8472, 0.909, 0.4738], ["O", 0.1888, 0.7818, 0.5361], ["La", 0.2579, 0.0194, 0.3216], ["O", 0.5328, 0.8524, 0.7129], ["La", 0.9275, 0.3263, 0.6154], ["La", 0.5939, 0.2048, 0.0874], ["La", 0.0225, 0.8401, 0.4413], ["O", 0.4231, 0.7403, 0.4675], ["O", 0.8905, 0.1267, 0.2192], ["O", 0.2908, 0.4416, 0.8064], ["La", 0.407, 0.2861, 0.8631], ["O", 0.4855, 0.2053, 0.6938], ["La", 0.5257, 0.5565, 0.4649], ["O", 0.5173, 0.519, 0.6961], ["O", 0.0881, 0.0399, 0.4558], ["La", 0.8311, 0.6159, 0.4416], ["O", 0.9484, 0.6874, 0.5849], ["O", 0.6, 0.9865, 0.466], ["La", 0.5019, 0.5363, 0.143], ["O", 0.5552, 0.8661, 0.9585], ["La", 0.8547, 0.1, 0.8423], ["O", 0.409, 0.0844, 0.9587], ["O", 0.1159, 0.1171, 0.1751], ["O", 0.6657, 0.7067, 0.4857], ["O", 0.8487, 0.2192, 0.4504], ["La", 0.2315, 0.6, 0.9461], ["La", 0.7245, 0.3497, 0.3529], ["O", 0.6484, 0.5376, 0.2977], ["O", 0.5589, 0.3462, 0.4856], ["O", 0.2229, 0.9287, 0.0143], ["O", 0.7252, 0.0384, 0.7165], ["La", 0.5589, 0.0246, 0.8177], ["Ti", 0.748, 0.3909, 0.9208], ["O", 0.4199, 0.64, 0.9813], ["O", 0.3327, 0.2129, 0.3241], ["La", 0.0524, 0.347, 0.8887], ["O", 0.0868, 0.6657, 0.8347], ["La", 0.5763, 0.6865, 0.8535], ["O", 0.4188, 0.9479, 0.2445], ["La", 0.5585, 0.8304, 0.3371], ["Ti", 0.3682, 0.5372, 0.7067], ["O", 0.3869, 0.5061, 0.318], ["La", 0.1233, 0.6155, 0.632], ["O", 0.7724, 0.4429, 0.5437], ["La", 0.7624, 0.0408, 0.3548], ["La", 0.7171, 0.8602, 0.6186], ["O", 0.4459, 0.7133, 0.2178], ["O", 0.4306, 0.3317, 0.065], ["La", 0.2635, 0.3836, 0.4242], ["O", 0.1374, 0.3471, 0.2759], ["O", 0.8852, 0.4634, 0.9655], ["O", 0.9504, 0.2123, 0.9934], ["O", 0.2734, 0.0006, 0.7702], ["O", 0.6042, 0.2995, 0.8876], ["La", 0.1631, 0.1092, 0.6247], ["O", 0.1542, 0.4295, 0.039], ["O", 0.9524, 0.704, 0.2839], ["O", 0.0124, 0.462, 0.7232], ["La", 0.0209, 0.2039, 0.3563], ["La", 0.3572, 0.8523, 0.6218], ["La", 0.6347, 0.35, 0.6784], ["O", 0.6972, 0.3827, 0.0834], ["O", 0.6252, 0.1858, 0.2898], ["O", 0.8116, 0.2999, 0.7966], ["O", 0.8976, 0.7154, 0.0273], ["La", 0.2529, 0.2752, 0.1312]]}, "run_times": ["r²SCAN and HSE06 on the channel's crystal in our DFT code (4 atoms): 11 s on 16 vCPUs (Intel Xeon).", "melt, quench and vibrations of the glass with PET-MAD, 6 runs (92 atoms): 1,781 to 1,910 s each on 4 vCPUs (AMD EPYC).", "r²SCAN relaxation of the glass in our DFT code, 6 runs (92 atoms): 167 to 620 s each on 16 vCPUs (AMD EPYC).", "levels of the glass in our DFT code, once with HSE06 and twice with dielectric-dependent PBE0, 6 runs (92 atoms): 241 to 458 s each on 16 vCPUs (AMD EPYC, Intel Xeon).", "melt and quench of the insulator on the channel with PET-MAD, 10 runs (274 atoms): 964 to 1,993 s each on 16 vCPUs (AMD EPYC).", "r²SCAN relaxation of the stack in our DFT code, 10 runs (364 atoms): 532 to 1,155 s each on 16 vCPUs (AMD EPYC, Intel Xeon)."]}